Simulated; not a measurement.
{"formula": "CrFeRh", "space_group": "P-6m2", "property": "relaxed structure and formation energy", "method": {"name": "r²SCAN", "program": "dft", "known_error": "On magnetic metals in our tests, it missed measured formation enthalpies by 0.08 eV per atom and volumes by 2% on average. Its competing phases and elements may have used any of our builds. Put on one zero, their energies agreed within 0.13 meV per atom in nine of ten, but about one magnetic run in fifty ended in another state."}, "notes": ["A learned potential took the relaxation's first steps, and DFT finished it. No distortion of lower symmetry was looked for, except any that an order of spins or orbitals brings, so the crystal may be unstable against one.", "The hull is built from a list of measured and predicted phases of these elements, in the same method. Most of those were relaxed by a learned potential and then loosely by DFT, which in a few left the potential's cell as it was.", "In our tests the cohesive energies of 22 transition metals missed by 0.4 eV per atom on average, and a compound carries its elements' errors in proportion.", "The states at the Fermi level are averaged over about 0.1 eV.", "The formation energy is relative to antiferromagnetic bcc Cr, ferromagnetic bcc Fe and fcc Rh.", "Our list of phases has no other structure of this formula, so none was compared.", "r²SCAN puts the magnetic metals Cr, Fe and Co too low in energy beside many of their compounds, so one that has been made can seem unstable, most of all where that element is among its competing phases. In our tests, the formation energies of CoSb, Co₂P, Zr₂Co, HfCo₂, FeGe, FeSi and Cr₃Si lay about 0.1 to 0.2 eV per atom above measured ones, but those of Pt's alloys with Cr or Fe (CrPt₃, FePt, FePt₃ and Fe₃Pt) lay about as far below.", "r²SCAN can give a metal moments that are too large, or that the real one lacks, and can choose the wrong order.", "r²SCAN's large moments on Cr made several metals' volumes over 5% too large in our tests."], "values": {"formation_energy_eV_per_atom": -0.018, "energy_above_hull_meV_per_atom": 139, "cohesive_energy_eV_per_atom": 4.55, "band_gap_eV": 0.0, "states_at_fermi_level_per_eV_per_atom": 0.43, "unenhanced_sommerfeld_coefficient_mJ_per_K2_per_mol_of_atoms": 1.02, "density_g_per_cm3": 8.95, "volume_Å3_per_atom": 13.04, "magnetic_order": "antiferromagnetic", "kind_of_order_is_decided_in_this_method": true, "net_moment_μB_per_formula_unit": 0.0, "dimensions_of_bonding": 3, "is_polar": false, "nearest_neighbours_Å": {"Cr–Fe": 2.39, "Rh–Rh": 2.62}, "neighbours": {"Cr": "3 Fe at 2.39 Å, 2 Cr at 2.62 Å and 6 Rh at 2.73 Å", "Fe": "3 Cr at 2.39 Å, 2 Fe at 2.62 Å and 6 Rh at 2.73 Å", "Rh": "2 Rh at 2.62 Å, 6 Cr at 2.73 Å and 6 Fe at 2.73 Å"}, "lowest_mixture_of_other_formulas": [{"formula": "FeRh", "space_group": "Pm-3m", "share_of_atoms": 0.667, "formation_energy_eV_per_atom": -0.235, "structure_is_from": "the Materials Project"}, {"formula": "Cr", "share_of_atoms": 0.333}], "energy_above_that_mixture_meV_per_atom": 139}, "structure": {"cell": {"a": 4.148, "c": 2.625}, "sites": [["Cr", "1a", 0, 0, 0], ["Fe", "1c", "1/3", "2/3", 0], ["Rh", "1f", "2/3", "1/3", 0.5]], "relaxed_in": "r²SCAN", "before_relaxation": {"source": "a calculated one from the Alexandria database", "space_group": "P-6m2", "cell": {"a": 4.083, "c": 2.588}, "sites": [["Cr", "1a", 0, 0, 0], ["Fe", "1c", "1/3", "2/3", 0], ["Rh", "1f", "2/3", "1/3", 0.5]]}}, "run_times": {"relaxation_and_ground_state": ["The learned potential PET-OMat, first guess at the structure, which DFT may not use (3 atoms): 9 s on 4 vCPUs (AMD EPYC).", "r²SCAN single point, 2 runs (spin-polarised): 12 s (6 atoms, 800 k-points, light settings) and 24 s (3 atoms, 324 k-points) on 4 vCPUs (Intel Xeon).", "r²SCAN relaxation, 2 runs (spin-polarised): 28 s (6 atoms, 567 k-points, 6 steps) and 59 s (3 atoms, 1,400 k-points, 7 steps) on 4 vCPUs (Intel Xeon).", "r²SCAN relaxation, 3 runs (spin-polarised): from 24 s (3 atoms, 6,400 k-points, 5 steps) to 39 s (6 atoms, 504 k-points, 12 steps) on 16 vCPUs (Intel Xeon), summing to 93 s.", "r²SCAN single point, 12 runs: from 7 s (3 atoms, 1,500 k-points, light settings) to 38 s (6 atoms, 800 k-points, spin-polarised, light settings) on 4 vCPUs (Intel Xeon), summing to 3.7 min.", "r²SCAN single point (12 atoms, 576 k-points, spin-polarised, light settings): 47 s on 16 vCPUs (Intel Xeon).", "r²SCAN single point with band energies (6 atoms, 1,440 k-points, bands at 228 k-points, spin-polarised): 25 s on 16 vCPUs (Intel Xeon).", "Together these used 67 vCPU-minutes."]}}